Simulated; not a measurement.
{"formula": "Mg5Pd6Au", "space_group": "Immm", "property": "relaxed structure and formation energy", "method": {"name": "r²SCAN", "program": "dft", "known_error": "On alloys and other crystals with few anions or none in our tests, it missed measured formation enthalpies by 0.05 eV per atom and volumes by 1.5% on average. Its competing phases and elements may have used any of our builds. Put on one zero, their energies agreed within 0.13 meV per atom in nine of ten, but about one magnetic run in fifty ended in another state."}, "notes": ["A learned potential took the relaxation's first steps, and DFT finished it. No distortion of lower symmetry was looked for, except any that an order of spins or orbitals brings, so the crystal may be unstable against one.", "The values with spin–orbit coupling rest on a further run, with no atom moved. All the others leave it out.", "The hull is built from a list of measured and predicted phases of these elements, in the same method. Most of those were relaxed by a learned potential and then loosely by DFT, which in a few left the potential's cell as it was.", "In our tests the cohesive energies of 22 transition metals missed by 0.4 eV per atom on average, and a compound carries its elements' errors in proportion.", "The states at the Fermi level are averaged over about 0.1 eV.", "A label such as Mg1 counts that element's sites, in the structure's order.", "The formation energy is relative to hcp Mg, fcc Pd (ferromagnetic in r²SCAN, unlike the real metal; the moments lower that metal by about 10 meV per Pd atom) and fcc Au.", "Our list of phases has no other structure of this formula, so none was compared."], "structure": {"cell": {"a": 4.238, "b": 6.986, "c": 12.706}, "sites": [["Mg", "2a", 0, 0, 0], ["Mg", "4i", 0, 0, 0.3454], ["Mg", "4j", 0.5, 0, 0.1718], ["Pd", "4h", 0, 0.27, 0.5], ["Pd", "8l", 0, 0.2398, 0.1693], ["Au", "2d", 0.5, 0, 0.5]], "relaxed_in": "r²SCAN", "before_relaxation": {"source": "a calculated one from the Alexandria database", "space_group": "Immm", "cell": {"a": 4.269, "b": 7.139, "c": 12.702}, "sites": [["Mg", "2a", 0, 0, 0], ["Mg", "4i", 0, 0, 0.3463], ["Mg", "4j", 0.5, 0, 0.1723], ["Pd", "4h", 0, 0.2711, 0.5], ["Pd", "8l", 0, 0.239, 0.1696], ["Au", "2d", 0.5, 0, 0.5]]}}, "values": {"formation_energy_eV_per_atom": -0.672, "energy_above_hull_meV_per_atom": 0, "cohesive_energy_eV_per_atom": 3.72, "band_gap_eV": 0.0, "states_at_fermi_level_per_eV_per_atom": 0.2, "unenhanced_sommerfeld_coefficient_mJ_per_K2_per_mol_of_atoms": 0.47, "density_g_per_cm3": 8.45, "volume_Å3_per_atom": 15.68, "magnetic_order": "none", "formation_energy_with_spin_orbit_eV_per_atom": -0.67, "band_gap_with_spin_orbit_eV": 0.0, "states_at_fermi_level_with_spin_orbit_per_eV_per_atom": 0.2, "dimensions_of_bonding": 3, "is_polar": false, "nearest_neighbours_Å": {"Mg–Pd": 2.66, "Pd–Au": 2.82}, "neighbours": {"Mg1": "8 Pd (4 at 2.66 and 4 at 2.73 Å) and 4 Mg at 3.04 Å", "Mg2": "8 Pd (2 at 2.72 and 6 at 2.80 Å), 2 Au at 2.89 Å and 2 Mg at 3.06 Å", "Mg3": "8 Pd (4 at 2.70, 2 at 2.71 and 2 at 2.72 Å) and 4 Mg (2 at 3.04 and 2 at 3.06 Å)", "Pd1": "6 Mg (2 at 2.66, 2 at 2.71 and 2 at 2.72 Å), 2 Au at 2.84 Å and 4 Pd at 3.02 Å", "Pd2": "7 Mg at 2.70 to 2.80 Å, 1 Au at 2.82 Å and 4 Pd (2 at 2.95 and 2 at 3.02 Å)", "Au": "8 Pd (4 at 2.82 and 4 at 2.84 Å) and 4 Mg at 2.89 Å [cuboctahedron]"}, "lowest_mixture_of_other_formulas": [{"formula": "Mg3Pd4Au", "space_group": "Pmmm", "share_of_atoms": 0.667, "formation_energy_eV_per_atom": -0.639, "structure_is_from": "Alexandria"}, {"formula": "MgPd", "space_group": "Pm-3m", "share_of_atoms": 0.333, "formation_energy_eV_per_atom": -0.717, "structure_is_from": "the Materials Project"}], "energy_above_that_mixture_meV_per_atom": -8}, "notes_on_the_results": {"notes": ["The relaxed crystal is itself among the listed phases, one from Alexandria.", "No lower state came from starting with parallel spins."]}, "run_times": {"relaxation_and_ground_state": ["The learned potential PET-MAD, first guess at the structure, which DFT may not use (12 atoms): 10 s on 4 vCPUs (Intel Xeon).", "r²SCAN single point, 4 runs (12 atoms): from 14 s (192 k-points, light settings) to 24 s (192 k-points, spin-polarised, light settings) on 4 vCPUs (AMD EPYC), summing to 72 s.", "r²SCAN single point (12 atoms, 480 k-points): 12 s on 16 vCPUs (AMD EPYC).", "r²SCAN relaxation (12 atoms, 192 k-points, 6 steps): 13 s on 16 vCPUs (AMD EPYC).", "r²SCAN single point with band energies (12 atoms, 243 k-points, bands at 194 k-points): 18 s on 16 vCPUs (AMD EPYC).", "r²SCAN single point with density of states (12 atoms, 135 k-points, 1,080-point k-mesh for the density of states): 15 s on 16 vCPUs (Intel Xeon).", "r²SCAN+SOC single point with density of states (12 atoms, 135 k-points, 1,080-point k-mesh for the density of states): 45 s on 16 vCPUs (AMD EPYC).", "Together these used 33 vCPU-minutes."]}}